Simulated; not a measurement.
{"subject": "A step of wet etching: the Nb–O bond of NbO(OH)₂–ONbO(OH)₂, attacked in water by HF₂⁻, with 3 further water molecules", "context": "The cluster is a free molecule that stands for one site of Nb₂O₅, with no lattice to hold it. A metal starts with at most four neighbours here, fewer than it has in many solids, and so may react far more easily than its film. Its levels include its uptake of water, which is taken to be fast, so they aren't like for like with a nonmetal's. It can take up only the case's own few waters, which it shares with any second metal, so it may still have too few. The etchant is met in buffered and dilute HF. Clusters and etchants are crossed systematically, so this needn't be a workable etch, and one step's rate isn't a film's etch rate.", "cluster_smiles": "[O]=[Nb]([OH])([OH])[O:2][Nb:1](=[O])([OH])[OH]", "etchant_smiles": "[F-:3].F", "numbered_atoms": "1 is the centre, 2 leaves it, and 3 or an atom like it attacks. Protons on N, O, S and halogens are free to move, so the names are of the starting forms.", "total_charge": -1, "method": {"search": "A learned potential (OrbMol-v2), with a correction for the solvent that we fitted to DFT, searched at random for the complexes, intermediates and saddles, with protons passing directly or by way of the other molecules. It kept only paths on which the named etchant breaks the named bond, though a water may bind the centre too, and which leave the cluster's other bonds whole. So an attack by another of the molecules, on another bond or on a capping group may be faster. It also left out structures with a further bridge to a metal, which can be much lower. Most of that search ran on a quicker network that we taught to copy the potential, which then refined the lowest. A second search tried more of the waters on each metal, and other ways of sharing them and their protons, at the minima and saddles of the likelier paths, and a third did so again at those that then seemed to decide the barrier. DFT converged those that seemed clearly lower, and ωB97M-V chose among them. B3LYP-D4 binds each of a metal's ligands about 10 kJ/mol more weakly than ωB97M-V. That, and its liking for H₃O⁺, were then allowed for in choosing those forms, the paths and the side wells. All structures are closed shells, so no path by way of radicals, or of the solid's own electrons and holes, was searched.", "structures_and_vibrations": "B3LYP-D4 in PySCF, in a C-PCM continuum of water with SMD's radii (but at least 2 Å for metals), then converged the lowest candidates, followed each saddle downhill to both its ends by relaxations in short steps, and gave the vibrations, by differences of its forces. Its basis is def2-SVP on H to F, and def2-TZVP on heavier atoms without the main groups' f functions, with diffuse functions on N, chalcogens and halogens. Every structure, vibration and energy here is from DFT or beyond. ", "energies": "Final energies are single points by PySCF, in the def2-TZVPD basis with density fitting, in SMD's continuum of water at 25 °C, with SMD18's radii for Br and I and at least 2 Å for each metal. Elements past Kr have def2's scalar-relativistic core potentials, and there is no other relativity, no spin–orbit coupling and no counterpoise correction. The second continuum is C-PCM, with 1.2 times the van der Waals radii (1.32 Å for H, and at least 2.4 Å for metals) and no surface tensions. The values in a vacuum are on the same structures. There most ions with two or more negative charges don't bind their last electrons, which only the basis holds in. CCSD(T) is a composite estimate of its basis limit in a vacuum, with ωB97M-V's solvation energy added: Hartree–Fock in quadruple zeta, MP2's correlation extrapolated from triple and quadruple zeta (both by PySCF), and Psi4's DLPNO-CCSD(T) less its local MP2 in triple zeta, with its normal cut-offs, but for a tight one on pairs and looser ones on triples. The bases are jun-cc-pV(n+d)Z for H, B to F and Al to Cl, cc-pwCVnZ for the d block, and aug-cc-pwCVnZ less its highest diffuse shell for the heavier p block, with core potentials from Cu on. The d block's outer cores and the heavier p block's d shells are correlated, and other cores are frozen. On 14 small reactions of ours, the local approximation was 0.014 eV (0.6% of their mean size) from canonical CCSD(T) on average, and at most 0.04 eV (3%), and bound every complex a little too weakly.", "charges_and_bond_orders": "Charges, Wiberg's bond orders (both in intrinsic atomic orbitals) and frontier levels are ωB97M-V's in SMD. Atoms are numbered by their lines in that point's own structure, and angles are in degrees.", "free_energies": "A free energy adds to each method's energy the zero-point and thermal terms of a rigid rotor and harmonic oscillator, with Grimme's free-rotor entropy for soft modes, at 1 mol/L. Each state is the lowest arrangement that was found for it, with no symmetry number or entropy of conformers, so values are for one bond. Changes of conformer and of hydrogen bonds, the moves of protons away from an intermediate's centre or within the reactants' and products' complexes, and a metal's uptake of water are all taken to be fast.", "barriers_and_rates": "The barrier is the largest rise in free energy along the path, from the separate reactants, their complex, or any intermediate that is reached before that rise's top. B3LYP-D4, with estimated thermal terms, judges which minima off the path are so reached. But where such a minimum seemed deep enough to raise the barrier, and its way in lay within about 30 kJ/mol of that top, ωB97M-V at 25 °C settles it for all methods. Every method's barrier is along the path that is lowest by ωB97M-V, which needn't be its own lowest. Rates are Eyring's, with no tunnelling or recrossing. The continuum is that of pure water at 25 °C at every temperature, which is a rough stand-in for a hot or concentrated bath, and its own entropy is counted in the energy. Bringing molecules together costs a gas's entropy here, so a barrier from the separate reactants probably grows too fast with temperature, by roughly 15 kJ/mol in 100 K, and these rates give no reliable activation energy."}, "known_errors": "These calculations missed their check against measurements, in every method. On 31 measured rates of molecules in water, ωB97M-V's barriers are 13 kJ/mol (17%) off on average, which is over a hundredfold in rate. It orders 49 of 53 clearly different pairs of molecules' rates rightly, but its differences are about as far off as the measured ones are large. Against 19 etch rates of Si, Ge and their compounds, each taken as one site's barrier, it's 27 kJ/mol (30%) off, and orders only 16 of 21 clear pairs rightly, so it doesn't predict selectivities. Its 22 activation energies are 30 kJ/mol (51%) too low on average. No molecule tested an oxidation, fluoride's attack on Si, or any bond of Si or Ge but Si–O, and nothing tested HfO₂, ZrO₂, a low-k film or any III–V compound but AlN. For metals, ωB97M-V's barriers are 15 kJ/mol (29%) too low on average for eight exchanges on dissolved Al and Ga. Against nine etch rates of metals' oxides they are 44 (54%) too low, and order only 8 of 14 clear pairs rightly. In our own tests, three new searches in place of the one, with an earlier and less thorough way of following them up, moved 102 barriers by 4 kJ/mol (6%) on average, 13 of them by over 10, and by at most 26. Converging and vibrating the structures again in a triple-zeta basis on every atom moved 21 smaller cases' barriers by 1.2 kJ/mol (1.4%) on average, and by at most 4. The forces leave out the grid's response. Adding it, on a finer grid, moved 34 structures' free energies by 0.3 kJ/mol on average (0.4% of a typical barrier), and by at most 3.", "separate_reactants": {"about": "The zero of every level is the cluster alone at 1 mol/L, and the etchant together with its waters at 1 mol/L, each in the continuum. Its metal has taken up no more water there, so the other levels include any that it then binds. The etchant's waters are arranged as in a further search, for forms with fewer hydrogen bonds, whose softer vibrations lower the free energy. ", "cluster": {"centre": "Nb6", "centre's_charge": 1.92, "centre's_neighbours": [{"atoms": "Nb6–O5", "group": "O(Nb), which leaves", "length_ang": 1.918, "bond_order": 0.84, "charge": -0.82, "hydrogen_bonds_accepted": 0}, {"atoms": "Nb6–O7", "group": "O", "length_ang": 1.73, "bond_order": 1.8, "charge": -0.72, "hydrogen_bonds_accepted": 0, "angle_from_the_leaving_atom": 108}, {"atoms": "Nb6–O8", "group": "OH", "length_ang": 1.916, "bond_order": 0.9, "charge": -0.81, "hydrogen_bonds_accepted": 0, "angle_from_the_leaving_atom": 110}, {"atoms": "Nb6–O9", "group": "OH", "length_ang": 1.917, "bond_order": 0.9, "charge": -0.81, "hydrogen_bonds_accepted": 0, "angle_from_the_leaving_atom": 110}], "highest_filled_eV": -11.286, "lowest_empty_eV": 0.544}, "etchant_with_its_waters": {"molecules": "HF₂⁻ + 3 H₂O", "highest_filled_eV": -11.33, "imaginary_modes_counted_as_real_per_cm": ["52i"]}}, "mechanism": "binding first: the metal takes a new group, beside its waters or in place of one, and the bond breaks afterwards", "lowest_path_found": [{"point": "the reactants' complex", "molecules": "Nb₂H₁₀O₁₀ + HF₂⁻", "free_energy_at_25_C_kJ_per_mol": {"ωB97M-V": -17.6, "PBE0-D3(BJ)": -3.6, "r²SCAN-D4": -26.3, "LC-ωPBE-D3(BJ)": -9.1, "ωB97M-V in C-PCM": -44.3}, "energy_without_thermal_terms_by_ωB97M-V_kJ_per_mol": -119.6, "centre": "Nb6", "centre's_charge": 1.84, "centre's_neighbours": [{"atoms": "Nb6–O5", "group": "O(Nb), which leaves", "length_ang": 1.875, "bond_order": 1.05, "charge": -0.8, "hydrogen_bonds_accepted": 0}, {"atoms": "Nb6–O3", "group": "OH₂", "length_ang": 2.252, "bond_order": 0.3, "charge": -0.73, "hydrogen_bonds_accepted": 0, "angle_from_the_leaving_atom": 152}, {"atoms": "Nb6–O7", "group": "O", "length_ang": 1.745, "bond_order": 1.74, "charge": -0.75, "hydrogen_bonds_accepted": 0, "angle_from_the_leaving_atom": 108}, {"atoms": "Nb6–O8", "group": "OH", "length_ang": 1.989, "bond_order": 0.7, "charge": -0.85, "hydrogen_bonds_accepted": 1, "angle_from_the_leaving_atom": 92}, {"atoms": "Nb6–O9", "group": "OH", "length_ang": 1.997, "bond_order": 0.68, "charge": -0.85, "hydrogen_bonds_accepted": 1, "angle_from_the_leaving_atom": 90}]}, {"point": "saddle 1", "what": "Between the two ends of its descents, Nb6–F11 forms and H24 moves from F11 to F10.", "unstable_mode_per_cm": "80i", "that_mode_mostly_changes": ["Nb6–F11"], "free_energy_at_25_C_kJ_per_mol": {"ωB97M-V": -19.8, "PBE0-D3(BJ)": -1.3, "r²SCAN-D4": -27.9, "LC-ωPBE-D3(BJ)": -9.4, "ωB97M-V in C-PCM": -54.7}, "energy_without_thermal_terms_by_ωB97M-V_kJ_per_mol": -115.1, "note": "By ωB97M-V, with the thermal terms, it lies under a neighbouring minimum, and so is no barrier from that side.", "centre": "Nb6", "centre's_charge": 1.82, "centre's_neighbours": [{"atoms": "Nb6–O5", "group": "O(Nb), which leaves", "length_ang": 1.917, "bond_order": 0.84, "charge": -0.83, "hydrogen_bonds_accepted": 0}, {"atoms": "Nb6–O7", "group": "O", "length_ang": 1.743, "bond_order": 1.76, "charge": -0.74, "hydrogen_bonds_accepted": 0, "angle_from_the_leaving_atom": 112}, {"atoms": "Nb6–O8", "group": "OH", "length_ang": 1.955, "bond_order": 0.82, "charge": -0.85, "hydrogen_bonds_accepted": 0, "angle_from_the_leaving_atom": 93}, {"atoms": "Nb6–O9", "group": "OH₂", "length_ang": 2.286, "bond_order": 0.27, "charge": -0.73, "hydrogen_bonds_accepted": 0, "angle_from_the_leaving_atom": 78}, {"atoms": "Nb6–F11", "group": "FH", "length_ang": 3.086, "bond_order": 0.04, "charge": -0.6, "hydrogen_bonds_accepted": 1, "angle_from_the_leaving_atom": 76}, {"atoms": "Nb6–O14", "group": "OH", "length_ang": 1.963, "bond_order": 0.78, "charge": -0.86, "hydrogen_bonds_accepted": 0, "angle_from_the_leaving_atom": 137}], "other_changing_bonds": [{"atoms": "F10–H24", "length_ang": 1.146, "bond_order": 0.41}, {"atoms": "F11–H24", "length_ang": 1.142, "bond_order": 0.41}]}, {"point": "intermediate 1", "what": "an intermediate with the bond whole, and a new group other than water on the metal", "molecules": "Nb₂H₁₁O₁₀F + F⁻", "free_energy_at_25_C_kJ_per_mol": {"ωB97M-V": -58.2, "PBE0-D3(BJ)": -33.1, "r²SCAN-D4": -62.3, "LC-ωPBE-D3(BJ)": -49.8, "ωB97M-V in C-PCM": -99.0}, "energy_without_thermal_terms_by_ωB97M-V_kJ_per_mol": -161.6, "centre": "Nb6", "centre's_charge": 1.83, "centre's_neighbours": [{"atoms": "Nb6–O5", "group": "O(Nb), which leaves", "length_ang": 1.911, "bond_order": 0.89, "charge": -0.82, "hydrogen_bonds_accepted": 0}, {"atoms": "Nb6–O7", "group": "O", "length_ang": 1.744, "bond_order": 1.78, "charge": -0.73, "hydrogen_bonds_accepted": 0, "angle_from_the_leaving_atom": 103}, {"atoms": "Nb6–O8", "group": "OH", "length_ang": 1.956, "bond_order": 0.81, "charge": -0.85, "hydrogen_bonds_accepted": 0, "angle_from_the_leaving_atom": 101}, {"atoms": "Nb6–O9", "group": "OH₂", "length_ang": 2.261, "bond_order": 0.29, "charge": -0.73, "hydrogen_bonds_accepted": 1, "angle_from_the_leaving_atom": 80}, {"atoms": "Nb6–F11", "group": "F", "length_ang": 1.979, "bond_order": 0.57, "charge": -0.61, "hydrogen_bonds_accepted": 0, "angle_from_the_leaving_atom": 149}, {"atoms": "Nb6–O14", "group": "OH₂", "length_ang": 2.428, "bond_order": 0.18, "charge": -0.77, "hydrogen_bonds_accepted": 0, "angle_from_the_leaving_atom": 80}]}, {"point": "saddle 2", "what": "Between the two ends of its descents, Nb6–F10 forms.", "unstable_mode_per_cm": "77i", "that_mode_mostly_changes": ["Nb6–F10"], "free_energy_at_25_C_kJ_per_mol": {"ωB97M-V": -38.8, "PBE0-D3(BJ)": -20.8, "r²SCAN-D4": -47.8, "LC-ωPBE-D3(BJ)": -30.7, "ωB97M-V in C-PCM": -76.2}, "energy_without_thermal_terms_by_ωB97M-V_kJ_per_mol": -146.3, "centre": "Nb6", "centre's_charge": 1.86, "centre's_neighbours": [{"atoms": "Nb6–O5", "group": "O(Nb), which leaves", "length_ang": 1.902, "bond_order": 0.9, "charge": -0.83, "hydrogen_bonds_accepted": 0}, {"atoms": "Nb6–O7", "group": "OH₂", "length_ang": 2.23, "bond_order": 0.32, "charge": -0.72, "hydrogen_bonds_accepted": 0, "angle_from_the_leaving_atom": 81}, {"atoms": "Nb6–O8", "group": "O", "length_ang": 1.741, "bond_order": 1.76, "charge": -0.74, "hydrogen_bonds_accepted": 0, "angle_from_the_leaving_atom": 112}, {"atoms": "Nb6–O9", "group": "OH", "length_ang": 1.941, "bond_order": 0.86, "charge": -0.86, "hydrogen_bonds_accepted": 0, "angle_from_the_leaving_atom": 136}, {"atoms": "Nb6–F10", "group": "F", "length_ang": 3.069, "bond_order": 0.04, "charge": -0.69, "hydrogen_bonds_accepted": 3, "angle_from_the_leaving_atom": 80}, {"atoms": "Nb6–F11", "group": "F", "length_ang": 1.964, "bond_order": 0.6, "charge": -0.57, "hydrogen_bonds_accepted": 1, "angle_from_the_leaving_atom": 92}]}, {"point": "intermediate 2", "what": "an intermediate with the bond whole, and a new group other than water on the metal", "molecules": "Nb₂H₉O₉F₂⁻ + H₂O", "free_energy_at_25_C_kJ_per_mol": {"ωB97M-V": -96.5, "PBE0-D3(BJ)": -71.0, "r²SCAN-D4": -100.8, "LC-ωPBE-D3(BJ)": -87.2, "ωB97M-V in C-PCM": -144.8}, "energy_without_thermal_terms_by_ωB97M-V_kJ_per_mol": -194.7, "centre": "Nb6", "centre's_charge": 1.88, "centre's_neighbours": [{"atoms": "Nb6–O5", "group": "O(Nb), which leaves", "length_ang": 1.916, "bond_order": 0.88, "charge": -0.82, "hydrogen_bonds_accepted": 0}, {"atoms": "Nb6–O7", "group": "O", "length_ang": 1.763, "bond_order": 1.62, "charge": -0.76, "hydrogen_bonds_accepted": 1, "angle_from_the_leaving_atom": 100}, {"atoms": "Nb6–O8", "group": "OH", "length_ang": 2.02, "bond_order": 0.64, "charge": -0.86, "hydrogen_bonds_accepted": 1, "angle_from_the_leaving_atom": 91}, {"atoms": "Nb6–O9", "group": "OH₂", "length_ang": 2.469, "bond_order": 0.17, "charge": -0.77, "hydrogen_bonds_accepted": 0, "angle_from_the_leaving_atom": 81}, {"atoms": "Nb6–F10", "group": "F", "length_ang": 1.972, "bond_order": 0.59, "charge": -0.6, "hydrogen_bonds_accepted": 0, "angle_from_the_leaving_atom": 93}, {"atoms": "Nb6–F11", "group": "F", "length_ang": 1.992, "bond_order": 0.55, "charge": -0.62, "hydrogen_bonds_accepted": 0, "angle_from_the_leaving_atom": 159}], "imaginary_modes_counted_as_real_per_cm": ["8i"]}, {"point": "held point 1", "what": "No lower saddle was found for this part, in which Nb6–O5 breaks. In its place this is the structure relaxed with O5–Nb6 held apart, from which DFT falls to the bonded side when it's let go.", "force_left_on_that_bond_eV_per_ang": 0.02, "free_energy_at_25_C_kJ_per_mol": {"ωB97M-V": -45.7, "PBE0-D3(BJ)": -25.3, "r²SCAN-D4": -50.1, "LC-ωPBE-D3(BJ)": -38.3, "ωB97M-V in C-PCM": -80.8}, "energy_without_thermal_terms_by_ωB97M-V_kJ_per_mol": -136.9, "centre": "Nb6", "centre's_charge": 1.91, "centre's_neighbours": [{"atoms": "Nb6–O5", "group": "O(Nb), which leaves", "length_ang": 3.679, "bond_order": 0, "charge": -0.7, "hydrogen_bonds_accepted": 0}, {"atoms": "Nb6–O7", "group": "OH", "length_ang": 1.914, "bond_order": 0.94, "charge": -0.83, "hydrogen_bonds_accepted": 0, "angle_from_the_leaving_atom": 76}, {"atoms": "Nb6–O8", "group": "O", "length_ang": 1.741, "bond_order": 1.74, "charge": -0.76, "hydrogen_bonds_accepted": 0, "angle_from_the_leaving_atom": 177}, {"atoms": "Nb6–O9", "group": "OH", "length_ang": 2.031, "bond_order": 0.61, "charge": -0.86, "hydrogen_bonds_accepted": 1, "angle_from_the_leaving_atom": 76}, {"atoms": "Nb6–F10", "group": "F", "length_ang": 1.967, "bond_order": 0.59, "charge": -0.6, "hydrogen_bonds_accepted": 0, "angle_from_the_leaving_atom": 72}, {"atoms": "Nb6–F11", "group": "F", "length_ang": 1.979, "bond_order": 0.56, "charge": -0.61, "hydrogen_bonds_accepted": 0, "angle_from_the_leaving_atom": 74}]}, {"point": "the products' complex", "molecules": "NbH₇O₆ + NbH₄O₄F₂⁻", "free_energy_at_25_C_kJ_per_mol": {"ωB97M-V": -74.6, "PBE0-D3(BJ)": -45.0, "r²SCAN-D4": -74.5, "LC-ωPBE-D3(BJ)": -66.3, "ωB97M-V in C-PCM": -122.3}, "energy_without_thermal_terms_by_ωB97M-V_kJ_per_mol": -164.6, "centre": "Nb6", "centre's_charge": 1.9, "centre's_neighbours": [{"atoms": "Nb6–O5", "group": "OH₂(Nb), which leaves", "length_ang": 4.165, "bond_order": 0, "charge": -0.77, "hydrogen_bonds_accepted": 0}, {"atoms": "Nb6–O7", "group": "OH", "length_ang": 1.994, "bond_order": 0.71, "charge": -0.83, "hydrogen_bonds_accepted": 1}, {"atoms": "Nb6–O8", "group": "O", "length_ang": 1.742, "bond_order": 1.77, "charge": -0.73, "hydrogen_bonds_accepted": 0}, {"atoms": "Nb6–O9", "group": "OH", "length_ang": 2.02, "bond_order": 0.62, "charge": -0.85, "hydrogen_bonds_accepted": 1}, {"atoms": "Nb6–F10", "group": "F", "length_ang": 1.968, "bond_order": 0.59, "charge": -0.6, "hydrogen_bonds_accepted": 0}, {"atoms": "Nb6–F11", "group": "F", "length_ang": 1.982, "bond_order": 0.57, "charge": -0.61, "hydrogen_bonds_accepted": 0}, {"atoms": "Nb6–O13", "group": "OH₂", "length_ang": 2.4, "bond_order": 0.2, "charge": -0.77, "hydrogen_bonds_accepted": 0}]}], "barrier": {"at_25_C_kJ_per_mol": {"ωB97M-V": 50.8, "PBE0-D3(BJ)": 45.7, "r²SCAN-D4": 50.7, "LC-ωPBE-D3(BJ)": 48.9, "ωB97M-V in C-PCM": 64.0}, "range_over_the_methods_kJ_per_mol": 18.3, "that_range_as_percent_of_ωB97M-V's_barrier": 36, "by_ωB97M-V_it_runs": "from intermediate 2 to held point 1", "its_parts_by_ωB97M-V_kJ_per_mol": {"energy_in_a_vacuum": 172.5, "the_continuum": -114.7, "zero_point_energy": -5.5, "thermal_enthalpy": 0.1, "minus_T_times_entropy": -1.7}, "the_same_rise_by_the_structures'_B3LYP-D4_kJ_per_mol": 49.7}, "rates": [{"celsius": 25, "barrier_by_ωB97M-V_kJ_per_mol": 50.8, "log10_of_the_rate_per_second_with_1_mol_per_L_of_etchant": {"ωB97M-V": 3.9, "PBE0-D3(BJ)": 4.8, "r²SCAN-D4": 3.9, "LC-ωPBE-D3(BJ)": 4.2, "ωB97M-V in C-PCM": 1.6}}, {"celsius": 80, "barrier_by_ωB97M-V_kJ_per_mol": 50.9, "log10_of_the_rate_per_second_with_1_mol_per_L_of_etchant": {"ωB97M-V": 5.3, "PBE0-D3(BJ)": 6.1, "r²SCAN-D4": 5.4, "LC-ωPBE-D3(BJ)": 5.6, "ωB97M-V in C-PCM": 3.4}}], "another_path": {"mechanism": "binding first: the metal takes a new group, beside its waters or in place of one, and the bond breaks afterwards", "points": ["the reactants' complex", "saddle 1", "intermediate 1", "saddle 2", "intermediate 2", {"point": "saddle 3", "what": "Between the two ends of its descents, H15 moves from O13 to O14 and H19 moves from O14 to O5.", "unstable_mode_per_cm": "730i", "that_mode_mostly_changes": ["O5–H19", "O14–H19"], "free_energy_at_25_C_kJ_per_mol": {"ωB97M-V": -37.8, "PBE0-D3(BJ)": -16.4, "r²SCAN-D4": -50.0, "LC-ωPBE-D3(BJ)": -34.1, "ωB97M-V in C-PCM": -78.5}, "energy_without_thermal_terms_by_ωB97M-V_kJ_per_mol": -130.1, "centre": "Nb6", "centre's_charge": 1.88, "centre's_neighbours": [{"atoms": "Nb6–O5", "group": "O(Nb), which leaves", "length_ang": 1.986, "bond_order": 0.71, "charge": -0.87, "hydrogen_bonds_accepted": 1}, {"atoms": "Nb6–O7", "group": "OH₂", "length_ang": 2.399, "bond_order": 0.2, "charge": -0.78, "hydrogen_bonds_accepted": 0, "angle_from_the_leaving_atom": 86}, {"atoms": "Nb6–O8", "group": "O", "length_ang": 1.742, "bond_order": 1.78, "charge": -0.73, "hydrogen_bonds_accepted": 0, "angle_from_the_leaving_atom": 99}, {"atoms": "Nb6–O9", "group": "OH", "length_ang": 2.019, "bond_order": 0.64, "charge": -0.86, "hydrogen_bonds_accepted": 1, "angle_from_the_leaving_atom": 91}, {"atoms": "Nb6–F10", "group": "F", "length_ang": 1.982, "bond_order": 0.57, "charge": -0.61, "hydrogen_bonds_accepted": 0, "angle_from_the_leaving_atom": 89}, {"atoms": "Nb6–F11", "group": "F", "length_ang": 1.991, "bond_order": 0.56, "charge": -0.62, "hydrogen_bonds_accepted": 0, "angle_from_the_leaving_atom": 163}], "other_changing_bonds": [{"atoms": "O5–H19", "length_ang": 1.318, "bond_order": 0.32}, {"atoms": "O13–H15", "length_ang": 1.444, "bond_order": 0.24}, {"atoms": "O14–H15", "length_ang": 1.063, "bond_order": 0.59}, {"atoms": "O14–H19", "length_ang": 1.133, "bond_order": 0.5}]}, {"point": "intermediate 3", "what": "an intermediate with the bond whole, and a new group other than water on the metal", "molecules": "Nb₂H₉O₉F₂⁻ + H₂O", "free_energy_at_25_C_kJ_per_mol": {"ωB97M-V": -78.5, "PBE0-D3(BJ)": -47.8, "r²SCAN-D4": -77.8, "LC-ωPBE-D3(BJ)": -68.5, "ωB97M-V in C-PCM": -119.6}, "energy_without_thermal_terms_by_ωB97M-V_kJ_per_mol": -175.2, "centre": "Nb6", "centre's_charge": 1.87, "centre's_neighbours": [{"atoms": "Nb6–O5", "group": "OH(Nb), which leaves", "length_ang": 2.378, "bond_order": 0.21, "charge": -0.84, "hydrogen_bonds_accepted": 0}, {"atoms": "Nb6–O7", "group": "OH", "length_ang": 1.935, "bond_order": 0.89, "charge": -0.83, "hydrogen_bonds_accepted": 0, "angle_from_the_leaving_atom": 82}, {"atoms": "Nb6–O8", "group": "O", "length_ang": 1.75, "bond_order": 1.74, "charge": -0.75, "hydrogen_bonds_accepted": 0, "angle_from_the_leaving_atom": 175}, {"atoms": "Nb6–O9", "group": "OH", "length_ang": 2.03, "bond_order": 0.61, "charge": -0.86, "hydrogen_bonds_accepted": 1, "angle_from_the_leaving_atom": 84}, {"atoms": "Nb6–F10", "group": "F", "length_ang": 1.98, "bond_order": 0.57, "charge": -0.61, "hydrogen_bonds_accepted": 0, "angle_from_the_leaving_atom": 78}, {"atoms": "Nb6–F11", "group": "F", "length_ang": 2.028, "bond_order": 0.48, "charge": -0.61, "hydrogen_bonds_accepted": 1, "angle_from_the_leaving_atom": 78}]}, {"point": "held point 2", "what": "No lower saddle was found for this part, in which Nb6–O5 breaks. In its place this is the structure relaxed with O5–Nb6 held apart, from which DFT falls to the bonded side when it's let go.", "force_left_on_that_bond_eV_per_ang": 0.09, "free_energy_at_25_C_kJ_per_mol": {"ωB97M-V": -50.5, "PBE0-D3(BJ)": -29.8, "r²SCAN-D4": -56.7, "LC-ωPBE-D3(BJ)": -42.5, "ωB97M-V in C-PCM": -85.0}, "energy_without_thermal_terms_by_ωB97M-V_kJ_per_mol": -141.1, "centre": "Nb6", "centre's_charge": 1.92, "centre's_neighbours": [{"atoms": "Nb6–O5", "group": "OH(Nb), which leaves", "length_ang": 3.677, "bond_order": 0, "charge": -0.83, "hydrogen_bonds_accepted": 0}, {"atoms": "Nb6–O7", "group": "OH", "length_ang": 1.916, "bond_order": 0.93, "charge": -0.82, "hydrogen_bonds_accepted": 0, "angle_from_the_leaving_atom": 76}, {"atoms": "Nb6–O8", "group": "O", "length_ang": 1.737, "bond_order": 1.76, "charge": -0.74, "hydrogen_bonds_accepted": 0, "angle_from_the_leaving_atom": 179}, {"atoms": "Nb6–O9", "group": "OH", "length_ang": 2.018, "bond_order": 0.63, "charge": -0.85, "hydrogen_bonds_accepted": 1, "angle_from_the_leaving_atom": 73}, {"atoms": "Nb6–F10", "group": "F", "length_ang": 1.962, "bond_order": 0.6, "charge": -0.6, "hydrogen_bonds_accepted": 0, "angle_from_the_leaving_atom": 74}, {"atoms": "Nb6–F11", "group": "F", "length_ang": 2.008, "bond_order": 0.51, "charge": -0.6, "hydrogen_bonds_accepted": 1, "angle_from_the_leaving_atom": 77}]}, "the products' complex"], "barrier_at_25_C_kJ_per_mol": {"ωB97M-V": 58.7, "PBE0-D3(BJ)": 54.6, "r²SCAN-D4": 50.8, "LC-ωPBE-D3(BJ)": 53.1, "ωB97M-V in C-PCM": 66.4}}, "net_reaction": {"about": "That bond's reaction with the neutral reagent, between separate molecules in the continuum with no explicit water, each at 1 mol/L but for water, which is pure. Against eight measured equilibria, ωB97M-V's net reactions are 28 kJ/mol (109%) too favourable for the four in which HF replaces a borate's OH, and 6 (47%) off on average for the rest. Against the NBS tables (Wagman et al., J. Phys. Chem. Ref. Data 11, Suppl. 2, 1982), ωB97M-V in SMD hydrates a lone HF 14 kJ/mol (43%) too weakly, and a water 4 kJ/mol (16%) too strongly, which by itself makes the side with HF too high.", "smiles": "F + [O]=[Nb]([OH])([OH])[O][Nb](=[O])([OH])[OH] >> [O]=[Nb]([OH])([OH])[F] + [O]=[Nb]([OH])([OH])[OH]", "free_energy_at_25_C_kJ_per_mol": {"ωB97M-V": -31.3, "PBE0-D3(BJ)": -27.1, "r²SCAN-D4": -32.3, "LC-ωPBE-D3(BJ)": -31.7, "CCSD(T)": -17.0, "ωB97M-V in C-PCM": -24.3}, "energy_without_thermal_terms_by_ωB97M-V_kJ_per_mol": -19.3}, "other_saddles_or_held_points": {"about": "These are the structures' own B3LYP-D4 energies, with no thermal terms, above the reactants' complex. None is on the paths above.", "list": [{"between": ["the products' complex", "an intermediate with the bond whole, and a new group other than water on the metal"], "is_a_saddle": true, "energy_kJ_per_mol": -9.8, "changing_bonds_ang": ["O–Nb 3.58"]}, {"between": ["intermediate 3", "an intermediate with the bond whole, and a new group other than water on the metal"], "is_a_saddle": true, "energy_kJ_per_mol": -3.4, "changing_bonds_ang": ["O–H 1.29", "O–H 1.15"]}, {"between": ["intermediate 3", "an intermediate with the bond whole, and a new group other than water on the metal"], "is_a_saddle": true, "energy_kJ_per_mol": 24.3, "changing_bonds_ang": ["Nb–F 2.98"]}, {"between": ["intermediate 3", "intermediate 1"], "is_a_saddle": true, "energy_kJ_per_mol": 27.7, "changing_bonds_ang": ["O–H 1.17", "Nb–F 2.59", "F–H 1.19"]}, {"between": ["intermediate 1", "an intermediate with the bond whole, and a new group other than water on the metal"], "is_a_saddle": true, "energy_kJ_per_mol": 68.5, "changing_bonds_ang": ["F–H 3.83"]}]}, "starts_in_the_search": 9168, "doubts": ["Some of these results are doubtful; see the notes after them."], "series": ["MO(OH)₂–OMO(OH)₂, in which what changes is the element M", "NbO(OH)₂–ONbO(OH)₂ with each etchant"], "structures_ang": {"the separate cluster": ["O -0.742 1.540 -2.140", "Nb -0.980 1.548 -0.426", "O -2.856 1.483 -0.040", "O -0.230 3.146 0.318", "O -0.106 0.009 0.311", "Nb 1.027 -1.538 0.325", "O 2.045 -1.480 -1.072", "O -0.034 -3.133 0.275", "O 2.109 -1.538 1.907", "H -3.551 1.402 -0.714", "H 0.262 3.809 -0.194", "H -0.025 -3.774 -0.455", "H 3.079 -1.475 1.905"], "the reactants' complex": ["O 1.327 -2.276 2.504", "Nb -0.332 -1.537 1.795", "O 0.377 1.036 -2.904", "O -0.852 -0.446 3.350", "O 0.209 -1.836 -0.123", "Nb 0.464 -0.872 -1.710", "O 0.933 -1.989 -2.966", "O 2.101 0.004 -0.997", "O -1.498 -0.521 -1.833", "F -0.806 2.290 0.863", "F -0.497 2.898 -1.325", "O 1.065 0.438 1.491", "O -1.460 -2.845 1.996", "O -1.849 -0.161 0.791", "H 1.217 1.333 -3.290", "H 1.595 0.360 0.660", "H -0.645 2.606 -0.273", "H -1.879 0.076 -2.494", "H -1.900 -0.290 -0.196", "H 1.380 -3.208 2.764", "H 0.489 1.221 1.337", "H -0.480 0.439 3.476", "H 2.584 0.699 -1.468", "H 0.045 1.793 -2.339", "H -1.591 0.789 0.890"], "saddle 1": ["O 3.344 -0.589 0.073", "Nb 1.667 -0.983 -0.190", "O 1.242 -2.012 1.455", "O 1.414 0.209 -2.105", "O 0.751 0.604 0.467", "Nb -0.538 1.615 1.464", "O 0.146 2.293 2.917", "O -0.427 3.152 0.261", "O -0.775 -0.473 2.363", "F -0.683 1.812 -2.256", "F -2.135 0.599 -0.973", "O -0.651 -1.568 -0.650", "O 1.935 -2.467 -1.463", "O -2.486 1.606 1.700", "H 1.961 -2.189 2.081", "H 1.437 -0.297 -2.932", "H 0.644 0.835 -2.170", "H -1.045 -0.565 3.289", "H -0.029 -1.111 2.190", "H -1.256 -0.795 -0.765", "H -0.863 -2.179 -1.370", "H -0.483 2.944 -0.692", "H 1.236 -2.841 -2.019", "H -1.441 1.213 -1.640", "H -2.967 1.187 0.965"], "intermediate 1": ["O -0.306 -2.842 1.717", "Nb -0.359 -1.116 1.494", "O 1.471 -0.580 2.050", "O -1.302 -0.647 3.166", "O 0.065 -0.946 -0.412", "Nb 0.957 -0.199 -1.928", "O 0.038 -0.842 -3.263", "O 2.547 -1.335 -2.008", "O -0.496 1.474 -1.477", "F -2.763 0.619 -1.254", "F 1.805 1.358 -2.807", "O -0.484 1.336 1.273", "O -2.410 -0.942 0.634", "O 2.243 0.820 -0.138", "H 2.080 -1.277 2.338", "H -1.680 0.228 3.335", "H 2.639 -1.981 -2.724", "H -0.451 2.259 -2.044", "H 2.112 0.336 0.719", "H -1.304 1.743 1.590", "H -0.423 1.580 0.322", "H -2.571 -0.298 -0.155", "H -3.117 -0.787 1.280", "H -1.491 1.149 -1.433", "H 3.199 0.892 -0.273"], "saddle 2": ["O 1.866 -0.539 -1.868", "Nb 1.268 1.119 -0.940", "O 1.228 2.262 -2.252", "O 2.988 1.693 -0.158", "O -0.596 0.482 -0.889", "Nb -1.917 -0.881 -0.779", "O -0.136 -2.142 -1.242", "O -2.680 -1.180 -2.315", "O -2.344 -2.324 0.447", "F -0.701 -1.088 2.031", "F -3.213 0.348 0.036", "O 0.413 2.409 0.668", "O -1.504 1.370 2.114", "O 1.480 -0.363 0.963", "H -1.206 0.416 2.162", "H 3.244 1.321 0.700", "H 0.669 -1.655 -1.590", "H -1.795 -2.143 1.253", "H -0.338 2.029 1.237", "H 2.090 -0.476 -2.809", "H 2.028 -1.145 0.801", "H -0.246 -2.965 -1.741", "H 0.626 -0.701 1.382", "H -2.272 1.327 1.517", "H 1.048 2.825 1.271"], "intermediate 2": ["O -0.237 -1.678 -2.796", "Nb -0.063 -1.490 -1.070", "O -0.528 -3.337 -0.531", "O 1.911 -1.600 -0.888", "O -0.094 0.446 -0.832", "Nb 0.484 2.090 -0.036", "O -1.061 2.933 0.078", "O 0.541 1.218 1.785", "O 2.656 0.926 -0.189", "F 1.153 2.802 -1.750", "F 1.713 3.434 0.772", "O 0.068 -1.332 1.341", "O -2.239 -1.160 -0.610", "O -3.126 1.137 0.360", "H -0.684 -3.545 0.402", "H 2.422 -1.918 -1.648", "H 1.322 1.356 2.339", "H 2.486 -0.013 -0.463", "H -3.298 1.071 1.312", "H 0.281 -0.388 1.609", "H 0.727 -1.892 1.777", "H -2.559 -0.290 -0.220", "H -2.718 -1.874 -0.162", "H 3.261 1.286 -0.855", "H -2.415 1.821 0.276"], "held point 1": ["O -2.029 2.766 -0.209", "Nb 0.460 -0.206 -1.428", "O 1.204 0.934 -2.840", "O 0.325 1.214 -0.044", "O 1.913 -0.997 -0.888", "Nb 1.923 -1.102 2.790", "O 1.156 0.604 2.384", "O 2.007 -1.144 4.528", "O 0.129 -1.910 2.287", "F 3.705 -0.506 2.207", "F 2.585 -2.873 2.203", "O -0.937 -1.210 0.028", "O -0.294 -1.589 -2.620", "O -1.705 0.769 -2.051", "H -1.212 -1.534 -2.923", "H -0.458 1.799 0.020", "H -0.530 -1.463 0.927", "H -1.322 -2.025 -0.330", "H 0.600 1.501 -3.345", "H -1.965 3.712 -0.414", "H -1.954 1.562 -1.522", "H 0.856 0.868 1.463", "H -1.816 1.016 -2.981", "H -2.737 2.693 0.451", "H 0.095 -2.879 2.306"], "the products' complex": ["O -1.866 0.795 3.255", "Nb -1.006 -0.272 2.185", "O 0.548 -0.696 3.333", "O -1.835 0.248 0.425", "O 0.176 -1.727 0.678", "Nb 1.239 0.750 -2.497", "O 1.749 -0.587 -1.109", "O 2.837 1.329 -2.877", "O 0.662 2.019 -1.035", "F 1.034 -0.616 -3.900", "F 0.152 1.915 -3.676", "O -1.999 -1.942 2.417", "O -0.920 -0.178 -2.005", "O 0.489 1.211 1.414", "H -1.037 -1.121 -2.193", "H -2.432 1.010 0.439", "H 0.545 1.518 0.448", "H -0.065 2.634 -1.217", "H 1.319 -1.136 2.945", "H -2.769 -1.962 3.006", "H -1.272 -0.032 -1.076", "H 2.687 -0.703 -0.899", "H 1.391 1.164 1.764", "H -0.400 -2.325 0.178", "H 0.773 -1.297 -0.003"], "saddle 3": ["O -1.638 2.997 -0.086", "Nb -0.792 1.385 0.673", "O 1.068 2.120 0.424", "O -1.035 1.701 2.367", "O 0.022 -0.522 0.779", "Nb 1.415 -1.740 0.054", "O 2.629 0.261 -0.474", "O 0.637 -3.268 0.359", "O 0.791 -1.391 -1.834", "F 2.444 -1.497 1.731", "F 3.115 -2.459 -0.692", "O -0.540 0.889 -1.670", "O -2.591 0.350 0.389", "O -1.948 -1.748 1.490", "H -2.459 -0.921 1.061", "H -2.078 -1.707 2.453", "H 0.274 -2.092 -2.257", "H -0.035 0.038 -1.824", "H -0.938 -1.293 1.248", "H -1.717 3.114 -1.045", "H 2.086 1.050 -0.166", "H 2.780 0.396 -1.421", "H 1.459 2.581 1.181", "H -2.848 0.195 -0.533", "H -0.101 1.563 -2.209"], "intermediate 3": ["O 0.105 -2.996 -0.742", "Nb -0.872 1.075 -1.285", "O -0.429 1.280 -2.950", "O -2.794 1.443 -1.455", "O 0.748 0.056 -0.595", "Nb 2.112 0.001 1.351", "O 1.687 1.888 1.369", "O 3.238 -0.087 2.688", "O 0.368 -0.410 2.306", "F 3.459 0.091 -0.098", "F 2.018 -1.965 0.859", "O -1.571 0.654 0.952", "O -1.557 -1.054 -1.421", "O -0.242 2.753 -0.475", "H -0.939 -1.813 -1.193", "H -3.398 1.222 -0.729", "H -0.855 0.240 1.532", "H -1.903 1.424 1.438", "H 1.170 -0.488 -1.276", "H -2.166 -1.343 -2.118", "H 0.150 3.432 -1.046", "H 1.024 2.264 0.744", "H -0.329 -3.701 -0.236", "H 0.795 -2.631 -0.140", "H 0.180 -1.336 2.521"], "held point 2": ["O -1.983 -1.180 -2.024", "Nb -1.169 0.945 -1.105", "O -1.244 1.507 -2.983", "O -0.613 2.431 -0.347", "O 0.461 -0.088 -1.209", "Nb 2.419 0.669 1.811", "O 1.312 2.213 1.563", "O 3.330 1.030 3.244", "O 0.776 -0.345 2.399", "F 3.560 1.163 0.293", "F 3.033 -1.179 1.317", "O -1.301 -0.236 0.826", "O -3.100 1.047 -0.721", "O 1.244 -2.535 -0.243", "H -3.653 0.257 -0.631", "H -1.355 -1.652 -2.593", "H -2.055 0.004 1.386", "H -0.492 -0.287 1.431", "H 0.660 -1.001 -0.893", "H -1.024 2.418 -3.225", "H 1.912 -2.152 0.366", "H 0.627 2.317 0.851", "H 0.566 -2.911 0.338", "H -2.820 -1.166 -2.514", "H 0.909 -1.268 2.665"]}, "notes_on_the_results": {"doubts": ["The highest point of the climb is held point 1, and no saddle, so the barrier is only a rough one."]}, "run_times": ["search by a learned potential (OrbMol-v2) plus a model of solvation (25 atoms): 896 s on 32 vCPUs (AMD EPYC).", "convergence of saddles, with the descents to their ends, by B3LYP-D4 in C-PCM water, in PySCF, 17 runs (25 atoms): 493 to 3,694 s each on 16 vCPUs (AMD EPYC, Intel Xeon).", "relaxation of the lowest candidates by B3LYP-D4 in C-PCM water, in PySCF, 10 runs (25 atoms): 280 to 1,018 s each on 16 vCPUs (AMD EPYC, Intel Xeon).", "search by a learned potential (OrbMol-v2) plus a model of solvation, 6 runs (12 to 25 atoms): 95 to 2,182 s each on 16 vCPUs (AMD EPYC, Intel Xeon).", "vibrations by B3LYP-D4 in C-PCM water, in PySCF, 10 runs (25 atoms): 619 to 1,253 s each on 32 vCPUs (AMD EPYC, Intel Xeon).", "def2-TZVPD single points in PySCF, in four functionals in SMD water, and in ωB97M-V also in C-PCM and a vacuum, 22 runs (25 atoms): 813 to 1,310 s each on 8 vCPUs (AMD EPYC, Intel Xeon).", "relaxation of the lowest candidates by B3LYP-D4 in C-PCM water, in PySCF (13 atoms): 688 s on 8 vCPUs (AMD EPYC).", "vibrations by B3LYP-D4 in C-PCM water, in PySCF (13 atoms): 224 s on 16 vCPUs (AMD EPYC).", "relaxation of the lowest candidates by B3LYP-D4 in C-PCM water, in PySCF, 7 runs (2 to 12 atoms): 12 to 130 s each on 4 vCPUs (AMD EPYC, Intel Xeon).", "vibrations by B3LYP-D4 in C-PCM water, in PySCF, 6 runs (2 to 12 atoms): 7 to 189 s each on 4 vCPUs (AMD EPYC, Intel Xeon).", "def2-TZVPD single points in PySCF, in four functionals in SMD water, and in ωB97M-V also in C-PCM and a vacuum, 6 runs (2 to 13 atoms): 11 to 470 s each on 4 vCPUs (AMD EPYC, Intel Xeon).", "search by a learned potential (OrbMol-v2) plus a model of solvation, 3 runs (2 to 8 atoms): 11 to 244 s each on 4 vCPUs (AMD EPYC, Intel Xeon)."]}